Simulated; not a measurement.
{"material": "amorphous Ge₃₁Sb₁₄Se₅₅", "nominal_atomic_percent": {"Ge": 31.0, "Sb": 14.0, "Se": 55.0}, "how_its_cells_were_made": "A learned potential (a NEP) cooled 6 melts of about 100 atoms (starting temperature 1200 K) at 0.7 K/ps, under 0.3 GPa, and another, PET-MAD, annealed them. VASP, in r²SCAN+rVV10 without spin, then relaxed each glass's atoms and volume at 0 K. The melts were cooled under a load, which was chosen to bring six trial glasses near their measured densities. So fast a quench leaves more disorder than a real glass has, and the composition may really crystallise or unmix.", "cell": "Number 5 of 6. One cell's values scatter about the glass's.", "atoms_in_the_cell": {"Ge": 31, "Sb": 14, "Se": 55}, "structure": {"method": "A learned potential's quench, last relaxed in r²SCAN+rVV10 by our DFT code.", "cubic_cell_side_angstrom": 14.125, "positions_angstrom": {"Ge": [[7.49, 6.89, 9.94], [6.42, 0.89, 12.38], [11.61, 1.03, 3.95], [13.34, 4.04, 5.94], [6.6, 6.57, 12.52], [2.35, 10.06, 2.37], [5.49, 11.57, 5.77], [1.24, 5.88, 7.86], [12.91, 4.78, 12.39], [8.56, 4.78, 8.98], [12.08, 6.22, 8.71], [11.09, 1.81, 9.89], [7.42, 4.55, 3.86], [12.6, 9.96, 11.31], [5.97, 5.84, 0.75], [3.65, 12.63, 13.67], [2.31, 10.19, 4.94], [8.45, 1.38, 2.1], [3.71, 8.41, 5.89], [2.58, 3.15, 10.0], [5.87, 2.49, 8.64], [4.8, 14.09, 3.13], [3.23, 8.08, 1.13], [7.78, 12.3, 0.46], [11.95, 2.67, 7.66], [8.87, 2.76, 10.42], [3.01, 5.04, 13.46], [13.45, 13.24, 10.29], [9.66, 7.61, 11.09], [5.52, 1.84, 4.78], [12.76, 9.48, 4.36]], "Sb": [[12.19, 13.17, 7.09], [2.77, 6.14, 4.72], [6.84, 10.46, 9.44], [1.18, 2.07, 5.83], [12.7, 9.54, 0.74], [13.66, 3.54, 1.73], [9.24, 10.8, 12.69], [3.83, 9.01, 12.79], [4.26, 7.79, 8.45], [9.86, 7.4, 3.5], [1.57, 0.21, 2.34], [10.25, 1.98, 13.91], [9.43, 11.34, 4.03], [1.08, 0.25, 12.15]], "Se": [[4.1, 6.54, 11.82], [13.9, 4.47, 9.09], [12.36, 2.18, 11.87], [2.1, 2.58, 3.39], [1.89, 11.88, 12.29], [0.08, 0.18, 8.23], [5.0, 3.61, 10.51], [11.01, 13.47, 9.72], [6.4, 9.01, 13.0], [2.7, 0.66, 10.21], [8.07, 6.41, 5.15], [4.65, 3.83, 0.45], [8.07, 5.0, 1.64], [1.62, 6.33, 0.77], [10.91, 8.62, 5.59], [3.19, 12.25, 5.82], [6.22, 0.95, 1.36], [1.6, 3.57, 12.35], [6.67, 12.87, 4.17], [8.5, 3.45, 12.69], [1.69, 7.77, 9.16], [11.94, 11.42, 3.24], [0.55, 11.23, 1.39], [4.24, 10.18, 9.41], [5.68, 9.36, 4.91], [5.58, 12.58, 12.31], [8.09, 2.23, 4.47], [11.55, 4.5, 0.43], [7.38, 0.94, 9.77], [12.06, 3.55, 3.85], [11.77, 11.62, 12.89], [10.9, 9.23, 9.83], [13.56, 7.89, 2.8], [10.53, 0.96, 6.35], [7.46, 8.42, 7.94], [8.58, 9.44, 2.47], [0.27, 6.53, 5.74], [13.78, 0.1, 4.84], [5.12, 4.18, 4.15], [10.95, 5.53, 10.88], [13.92, 10.97, 9.62], [5.07, 7.32, 2.46], [6.91, 12.23, 7.55], [7.02, 4.02, 7.32], [9.73, 8.27, 13.39], [0.16, 10.29, 5.99], [10.46, 4.71, 7.4], [8.7, 13.96, 12.83], [9.58, 13.21, 2.08], [13.44, 1.01, 1.15], [13.76, 8.38, 12.67], [4.65, 1.27, 7.01], [3.13, 4.75, 6.97], [4.29, 11.32, 1.48], [3.08, 0.76, 0.18]]}}, "density": {"method": "The volume that VASP's r²SCAN+rVV10 gave after the learned potential's quench.", "known_error": "It was about 4% under the measured density in 32 chalcogenide glasses and films.", "g_per_cm3": 4.89}, "thermal_conductivity": {"method": "Calculated by the harmonic theory of Allen and Feldman, in r²SCAN+rVV10 without spin, by our plane-wave PAW DFT code. That relaxed the cell's atoms again at its volume, to 0.003 eV/Å, and found its force constants by perturbation theory, at 300 eV and Γ. They were interpolated to 4×4×4 wavevectors, with the long-ranged forces of the Born charges. A mode's diffusivity sums its couplings to the others by the heat flux, and we gave that sum's delta function a Gaussian's standard deviation of 0.39 meV, which is four spacings of the lower half of the modes. The modes have Bose–Einstein statistics, and the structure is frozen at every temperature. Anharmonicity, the long free paths of sound waves, any electrons' heat and a film's interfaces are left out.", "known_error": "It usually reads low, and it failed its check on changes. For about 35 chalcogenide glasses and films at room temperature, it gave a median of about 0.75 of the measured value, and 0.6 to 1.15 for eight in ten. Most bulk selenides read about 0.7, as did Ge₂Sb₂Te₅, the best-measured film, while one laboratory's films and two Te-rich glasses mostly read high. It followed the changes among bulk Ge–Ga–Se glasses, but among like tellurides it did worse than assuming none. Other temperatures are unchecked, and many such glasses soften or crystallise below 600 K.", "at_300_k_w_per_m_k": 0.174, "along_x_y_and_z_at_300_k_w_per_m_k": [0.176, 0.165, 0.182], "by_temperature_w_per_m_k": {"100 K": 0.156, "150 K": 0.166, "200 K": 0.171, "250 K": 0.173, "300 K": 0.174, "400 K": 0.176, "500 K": 0.176, "600 K": 0.177}}, "dielectric_response": {"method": "Perturbation theory in r²SCAN+rVV10 by our DFT code, on one shifted k-point, with the ions' part from the harmonic modes at Γ. One soft mode can dominate that part in a cell.", "known_error": "These weren't checked against measurements, and defect levels in a quenched cell's gap can inflate them. In 99 chalcogenide cells the electronic constant was a median 6% above that of a method in VASP, and the static one 9%. In this cell, the program warned that the k-points may be too few for this response.", "electronic_dielectric_constant": 10.7, "static_dielectric_constant": 25.3, "mean_born_charges_e": {"Ge": 2.11, "Sb": 2.85, "Se": -1.92}}, "run_times": ["r²SCAN+rVV10 relaxation, perturbation theory with a field and Allen–Feldman sums in our DFT code (100 atoms): 1,045 s on 16 vCPUs (AMD EPYC)."]}